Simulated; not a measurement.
{"formula": "CsTcO4", "space_group": "Pnma", "property": "orbital make-up of the electronic states", "method": {"name": "r²SCAN, with Löwdin's projections of the states", "program": "our DFT code", "known_error": "In our tests on 61 crystals, our DFT code and VASP agreed within 0.05 eV on a centre and 1 point on a share nine times in ten, but another choice of orbitals often changes a share by 10 to 60% of itself, and typically moves a centre by 0.1 eV, or by 0.3 for an early metal's d and 0.7 for a metal's p."}, "notes": ["Our DFT code projects the states on free atoms' orbitals, made orthogonal by Löwdin's method, and our own script averages over energy, so counts and shares are approximate.", "A shell's centre is the mean energy of the middle 80% of its filled states, over all its element's atoms, and its marks are the means around their 10% and 90% points. Its count includes its share of the bonds, so a formally empty shell has one too.", "What a shell has below the lowest energy that is counted, as in the 2s bands of N, O and F, is left out, so its count can be short.", "Energies are from the valence-band top, and states are counted down to −12 eV, or −17 for Cs 5p. A shell may have gaps between its marks, so its centre is a mean and needn't be a level. Weight in a distant band can pull a mark far out, and the centre too.", "The shares of the highest filled and the lowest empty state are means over any states that are degenerate with them. Those within 0.3 eV can differ, since a flatter band nearby can outweigh that state.", "The rest of the states lies in shells that aren't named, such as most elements' outer s, or in no orbital, as between the atoms. Most metals' empty p shells aren't projected on, so their neighbours' counts and shares take in part of that weight.", "The empty d shell of Cs isn't projected on, so the other atoms' shares take in part of that weight.", "These states are calculated without spin–orbit coupling, which would split Cs 5p.", "The remaining notes are on the crystal's structure and ground state.", "The gap in r²SCAN is typically 20 to 30% too narrow, by our tests."], "values": {"filled_shells": {"Cs 5p": {"electrons_per_atom": 6.0, "centre_eV": -4.95, "lower_mark_eV": -5.3, "upper_mark_eV": -3.6}, "Tc 4d": {"electrons_per_atom": 4.2, "centre_eV": -3.74, "lower_mark_eV": -4.4, "upper_mark_eV": -3.5}, "O 2p": {"electrons_per_atom": 4.7, "centre_eV": -1.42, "lower_mark_eV": -4.0, "upper_mark_eV": -0.1}}, "shares_within_0.3_eV_of_the_valence_band_top_percent": {"O 2p": 98, "the rest": 2}, "shares_within_0.3_eV_of_the_conduction_band_bottom_percent": {"O 2p": 48, "Tc 4d": 48, "the rest": 4}, "shares_of_the_highest_filled_state_percent": {"O 2p": 99, "the rest": 1}, "shares_of_the_lowest_empty_state_percent": {"Tc 4d": 48, "O 2p": 44, "the rest": 8}}, "structure": {"cell": {"a": 5.681, "b": 5.984, "c": 14.335}, "sites": [["Cs", "4c", 0.0286, 0.25, 0.1276], ["Tc", "4c", 0.4523, 0.25, 0.8812], ["O", "4c", 0.1289, 0.25, 0.522], ["O", "4c", 0.1616, 0.25, 0.9145], ["O", "8d", 0.0079, 0.0159, 0.684]], "relaxed_in": "r²SCAN", "starting_structure": "a calculated one from the Materials Project"}, "ground_state": {"method": "r²SCAN", "program": "our DFT code", "energy_above_hull_meV_per_atom": 0, "magnetic_order": "none"}, "notes_on_the_results": {"notes": ["The highest energy at which Cs 5p holds most of the states is −4.80 eV, and the next band begins 0.60 eV above that."]}, "run_times": {"this_property": ["Our DFT code, r²SCAN single point with density of states (24 atoms, 75 k-points, 400-point k-mesh for the density of states): 57 s on 16 vCPUs (AMD EPYC)."]}}